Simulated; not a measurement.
{"formula": "Ba2Au4BiSb3", "space_group": "P-4m2", "property": "Mössbauer parameters", "of": {"nucleus": "197Au"}, "method": {"name": "r²SCAN+rVV10", "program": "dft", "known_error": "Those of linear gold(I) were 11 to 38% too small, and those of square-planar gold(III) up to 1.9 mm/s off, most of all where the measured one is near zero."}, "notes": ["Spin–orbit coupling is left out, which can move the gradients at and beside Au, Bi and Sb. In our tests it moved some heavy elements' by next to nothing, and Bi's in Bi₂Se₃ by over half."], "structure": {"cell": {"a": 4.904, "c": 11.173}, "sites": [["Ba", "2g", 0, 0.5, 0.2351], ["Au", "1a", 0, 0, 0], ["Au", "1b", 0.5, 0.5, 0], ["Au", "2g", 0, 0.5, 0.6369], ["Bi", "1c", 0.5, 0.5, 0.5], ["Sb", "1d", 0, 0, 0.5], ["Sb", "2g", 0, 0.5, 0.8763]], "relaxed_in": "r²SCAN+rVV10", "starting_structure": "a calculated one from the Alexandria database"}, "values": {"sites": {"Au1": {"isomer_shift_mm_per_s": null, "quadrupole_splitting_mm_per_s": -0.69, "Vzz_1e21_V_per_m2": -6.49, "asymmetry": 0, "Vzz_axis": "along c"}, "Au2": {"isomer_shift_mm_per_s": null, "quadrupole_splitting_mm_per_s": -0.65, "Vzz_1e21_V_per_m2": -6.15, "asymmetry": 0, "Vzz_axis": "along c"}, "Au3": {"isomer_shift_mm_per_s": null, "quadrupole_splitting_mm_per_s": -1.17, "Vzz_1e21_V_per_m2": -11.0, "asymmetry": 0.1, "Vzz_axis": "along c (towards a neighbouring Sb)"}}}, "ground_state": {"method": "r²SCAN+rVV10", "program": "dft", "energy_above_hull_meV_per_atom": 9, "magnetic_order": "none"}, "notes_on_the_results": {"notes": ["The parameters are for atoms at rest. Velocities are for the γ ray of 77.3 keV. The splitting has the sign of eQVzz, for the ground level's tabulated quadrupole moment Q of +547 mb (Stone, IAEA, INDC(NDS)-0833, 2021). A site's number counts its element's sites in the structure's order.", "At Au1 the isomer shift comes out as +1.97 mm/s.", "At Au2 the isomer shift comes out as +2.01 mm/s.", "At Au3 the isomer shift comes out as +2.41 mm/s.", "By Löwdin's projections in the DFT code, Au1's d orbitals hold 9.70 electrons, and dxy + dx²−y² − (dxz + dyz)/2 − dz² is +0.01, with z along the axis of Vzz; Au2's d orbitals hold 9.70 electrons, and dxy + dx²−y² − (dxz + dyz)/2 − dz² is +0.01, with z along the axis of Vzz; Au3's d orbitals hold 9.66 electrons, and dxy + dx²−y² − (dxz + dyz)/2 − dz² is +0.01, with z along the axis of Vzz. These counts move charge from anions to cations, so they compare only between sites with like neighbours, and to about 0.03 electron. A positive imbalance makes Vzz more positive, but uneven p orbitals, which aren't counted, often outweigh it.", "The isomer shift is against a source in Pt, from the density at the nucleus by a straight line that is fitted to the measured shifts of 12 sites. It misses those by nearly a fifth of their range, so the shift isn't given as a value."]}, "run_times": {"this_property": ["r²SCAN+rVV10 single point with electric field gradients (10 atoms, 1,440 k-points): 3.2 min on 4 vCPUs (Intel Xeon).", "r²SCAN+rVV10 single point with electric field gradients on a coarser k-mesh as a check (10 atoms, 648 k-points): 40 s on 4 vCPUs (Intel Xeon).", "r²SCAN+rVV10 single point (10 atoms, 300 k-points): 54 s on 4 vCPUs (AMD EPYC).", "Together these used 19 vCPU-minutes."]}}